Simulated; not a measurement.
{"formula": "TaN", "space_group": "I4_1md", "property": "piezoelectric response", "method": {"name": "r²SCAN, from the Berry phases and stresses of strained cells, the Born charges and the vibrations at Γ, at 0 K", "program": "dft", "known_error": "In our tests of r²SCAN on three crystals like wurtzite, d₃₃ was 2 to 20% from the measured one, and a soft crystal's coefficients, or those whose electrons' and atoms' parts largely cancel, can be much further off."}, "notes": ["The coefficients are the independent ones of one domain, in Voigt's notation, with x along a and y in the plane of a and b. e is for a held strain, and d for a free crystal. Both change sign in the inverted crystal.", "The values leave out spin–orbit coupling.", "The remaining notes are on the crystal's structure and ground state.", "With spin–orbit coupling a gap in r²SCAN is usually too narrow, so it needn't be nearer the real one than the gap without."], "caution": "Some of these results are doubtful; see the notes after them.", "values": {"largest_longitudinal_e_C_per_m2": 1.46, "largest_longitudinal_d_pC_per_N": 2.5, "largest_shear_d_pC_per_N": 2.7, "size_of_hydrostatic_d_pC_per_N": 0.5, "largest_longitudinal_g_mV_m_per_N": 14.5, "largest_thickness_coupling_k2_percent": 1.8, "largest_shear_thickness_coupling_k2_percent": 1.1, "largest_clamped_film_e31f_C_per_m2": 0.88, "largest_harvesting_figure_GPa": 4.5, "e_C_per_m2": {"e15": -0.05, "e31": 0.56, "e33": -1.46}, "d_pC_per_N": {"d15": -0.2, "d31": 1.0, "d33": -2.5}, "elastic_constants_GPa": {"C11": 783, "C12": 167, "C13": 157, "C33": 709, "C44": 249, "C66": 263}}, "structure": {"cell": {"a": 2.901, "c": 10.239}, "sites": [["Ta", "4a", 0, 0, 0], ["N", "4a", 0, 0, 0.4185]], "relaxed_in": "r²SCAN", "starting_structure": "a calculated one from the Alexandria database"}, "ground_state": {"method": "r²SCAN", "program": "dft", "energy_above_hull_meV_per_atom": 60, "magnetic_order": "none"}, "notes_on_the_results": {"notes": ["The longitudinal e is largest in size along c, at −1.46 C/m². Of that, −1.37 comes from the electrons with the atoms held, and −0.09 from the atoms' shifts, which follow the vibration at 529 cm⁻¹ (93% N, by kinetic energy).", "A plate's most nearly longitudinal thickness vibration has a coupling k² of up to 1.8%, with the plate's normal along c. Along it, the static permittivity with the cell held is 18.9, and the stiffness against stretching is 709 GPa. A shear thickness vibration's k² is up to 1.1%, with the normal along (x, y, z) = (0.41, 0.41, 0.81). Its motion is along (x, y, z) = (0.58, 0.58, −0.57), with an e of 0.75 C/m² in size and a stiffness at zero field of 280 GPa. The static permittivity along that normal is 20.5.", "In a film that its substrate holds in the plane, the transverse coefficient e₃₁,f, which is the charge on its faces for a stretch in the plane, is up to 0.88 C/m² in size, with the film's normal along c. With that normal, e₃₁,f is +0.88 C/m² for any stretch in the plane. Of the +0.88, +0.95 comes from the electrons with the atoms held, and −0.07 from the atoms' shifts, which follow the vibration at 529 cm⁻¹ (93% N, by kinetic energy). The harvesting figure e₃₁,f²/ε is up to 4.5 GPa, with the normal along c, where the film's relative permittivity is 19.3.", "In size, the largest longitudinal d is 2.5 pC/N, along c. The largest voltage coefficient g of a plate with electrodes on its faces, which is d over the free crystal's permittivity, both along its normal, is 14.5 mV m/N, along c. The largest shear coefficient of any cut is 2.7 pC/N in size, with the field along any direction 36° from c, and the shear in a plane that contains the field. The hydrostatic coefficient, which is the polarisation that an equal pressure on all sides gives, is 0.5 pC/N in size. For a field along the polar axis, in whichever sense gives the larger result, the least of the three principal strain coefficients is −1.0 pC/N.", "A run warned that its k-mesh is coarse for the Berry phase, since the states at two neighbouring points overlap by only 0.73. So e and the figures that follow from it may be off, by an amount that we haven't tested.", "The remaining notes are on the crystal's structure and ground state.", "The crystal lies 60 meV per atom above another structure of this formula, a measured one (COD 2106407) in space group P-62m.", "At its size, the gap in r²SCAN is typically 20 to 40% too narrow, by our tests, and can be under half the real one."]}, "run_times": {"this_property": ["r²SCAN DFPT Γ-point phonons, permittivity and Born charges with their ground state (4 atoms, 512 k-points, 1,728-point k-mesh for the density and further k-points of its own for the field's response): 90 s on 4 vCPUs (Intel Xeon).", "r²SCAN single point with Berry-phase polarisation, 5 runs (4 atoms, 12×12×12 k-mesh): 17 to 38 s each on 4 vCPUs (Intel Xeon), summing to 2.2 min.", "Together these used 15 vCPU-minutes."]}}